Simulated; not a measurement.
{"formula": "Be2SiO4", "space_group": "R-3", "property": "electric field gradients and quadrupole couplings", "method": {"name": "r²SCAN", "program": "dft", "known_error": "In our tests on 74 crystals, 83 quadrupole couplings of various elements lay typically 10% from the measured ones, and within 25% four times in five, though small ones can be far off."}, "notes": ["The gradients are for atoms at rest. Vzz is the tensor's principal value of largest size. A coupling is the size of eQVzz/h, for the isotope's tabulated quadrupole moment Q (Stone, IAEA, INDC(NDS)-0833, 2021). A site's number counts its element's sites in the structure's order.", "The remaining notes are on the crystal's structure and ground state.", "The gap in r²SCAN is typically 20 to 30% too narrow, by our tests."], "values": {"sites": {"Be1": {"Vzz_1e21_V_per_m2": -0.085, "asymmetry": 0.68, "isotope": "9Be", "quadrupole_coupling_size_MHz": 0.109, "highest_NQR_line_MHz": 0.058}, "Be2": {"Vzz_1e21_V_per_m2": 0.097, "asymmetry": 0.76, "isotope": "9Be", "quadrupole_coupling_size_MHz": 0.124, "highest_NQR_line_MHz": 0.068}, "Si": {"Vzz_1e21_V_per_m2": 0.81, "asymmetry": 0.42}, "O1": {"Vzz_1e21_V_per_m2": -7.11, "asymmetry": 0.65, "Vzz_axis": "along c", "isotope": "17O", "quadrupole_coupling_size_MHz": 4.4, "highest_NQR_line_MHz": 1.23}, "O2": {"Vzz_1e21_V_per_m2": -6.79, "asymmetry": 0.64, "Vzz_axis": "at right angles to c", "isotope": "17O", "quadrupole_coupling_size_MHz": 4.2, "highest_NQR_line_MHz": 1.18}, "O3": {"Vzz_1e21_V_per_m2": -6.44, "asymmetry": 0.66, "Vzz_axis": "at right angles to c", "isotope": "17O", "quadrupole_coupling_size_MHz": 3.99, "highest_NQR_line_MHz": 1.12}, "O4": {"Vzz_1e21_V_per_m2": -6.63, "asymmetry": 0.67, "Vzz_axis": "at right angles to c", "isotope": "17O", "quadrupole_coupling_size_MHz": 4.1, "highest_NQR_line_MHz": 1.15}}}, "structure": {"cell": {"a": 12.465, "c": 8.241}, "sites": [["Be", "18f", 0.0156, 0.21, 0.4156], ["Be", "18f", 0.0174, 0.2117, 0.0844], ["Si", "18f", 0.0159, 0.2115, 0.7499], ["O", "18f", 0, 0.6671, 0.5834], ["O", "18f", 0.0868, 0.2089, 0.5847], ["O", "18f", 0.0881, 0.2095, 0.2498], ["O", "18f", 0.0877, 0.2098, 0.9152]], "relaxed_in": "r²SCAN", "starting_structure": "a measured one from the Crystallography Open Database"}, "ground_state": {"method": "r²SCAN", "program": "dft", "energy_above_hull_meV_per_atom": 0, "magnetic_order": "none"}, "notes_on_the_results": {"notes": ["By Löwdin's projections, O1's p orbital along the axis of Vzz holds 1.81 electrons, and the two across it 1.65 each on average; O2's p orbital along the axis of Vzz holds 1.81 electrons, and the two across it 1.64 each on average; O4's p orbital along the axis of Vzz holds 1.81 electrons, and the two across it 1.64 each on average. These counts move charge from anions to cations, so they compare only between sites with like neighbours, and to about 0.03 electron. In our tests an imbalance of under 0.2 electron followed the gradient poorly."]}, "run_times": {"this_property": ["r²SCAN single point with electric field gradients (42 atoms, 5×5×5 k-mesh): 7 s on 16 vCPUs (AMD EPYC).", "r²SCAN single point (42 atoms, 5×5×5 k-mesh): 12 s on 16 vCPUs (AMD EPYC).", "Together these used 5.1 vCPU-minutes."]}}